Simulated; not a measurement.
{"material": "amorphous Cu₇₅Ni₁₃Zr₁₂", "family": "amorphous metals", "design": {"base": "Cu", "second": "Zr", "second_percent": 12, "third": "Ni", "third_percent": 13, "fourth": null, "fourth_percent": 0}, "nominal_atomic_percent": {"Cu": 75.0, "Ni": 13.0, "Zr": 12.0}, "method": "One cell of this glass, which learned potentials quenched from the melt and DFT then relaxed. One cell's values scatter about the glass's. So fast a quench leaves more disorder than a real glass has, and the composition may really crystallise or unmix. VASP then calculated the cells in r²SCAN at one k-point, without spin. A cell counts as relaxed if no force is over 0.15 eV/Å. For the moduli, our DFT code relaxed the atoms of this cell further, to a tolerance of 0.01 eV/Å, in r²SCAN at one k-point, at VASP's volume and with spin treated as in VASP. No atom moved by more than 0.03 Å. Our DFT code then relaxed the atoms again under each of six strains, at ±1%. A cell gives no moduli if an atom then moves by over 0.15 Å. One k-point is coarse for a metal, so a finer mesh could move the moduli either way. The moduli are Voigt's averages, an upper bound. Neighbours are counted within the mean of their solid-angle shells, and their means are over the atoms. The mean bond length averages each kind of bond's median. The formation energy is from the elements' crystals and molecules, whose runs had their own cutoff and k-meshes, with no correction.", "check_against_measurements": {"summary": "Against measurements on amorphous metals, this method's mean error, and its root-mean-square error in a change, were: density 3% high and 9% (31 cases); Young's modulus 9% low and 17% (58 cases, and 2 with no value). Over amorphous materials of all sorts, they were 1% high and 2% for 50 bond lengths, and 1% high and 13% for 53 coordination numbers. No formation energy or thermal conductivity was compared. Magnetisations were compared almost only for alloys rich in Fe, Co and Ni. The spins start parallel, so a dilute alloy can keep a moment here and really be no ferromagnet, as Co₄₅Y₅₅ did, with 0.12 T. Moduli for which DFT relaxed the atoms under strain, as here, weren't compared with measurements. In those that were, a learned potential proposed how the atoms shift, which relaxes them less fully, and so gives stiffer values. So this record's method is probably further below measured moduli, on average, than that comparison shows.", "properties": {"density": {"bar": "missed, with an error in a change of 9%, against a bar of 5.5% and 80% for predicting no change", "least_change_taken_as_resolved": "10%"}, "Young's modulus": {"bar": "unchecked", "least_change_taken_as_resolved": "22%"}}}, "atoms_in_the_cell": {"Cu": 74, "Ni": 13, "Zr": 12}, "density_g_per_cm3": 8.57, "youngs_modulus_gpa": 96.484, "mean_coordination": 12.222, "mean_bond_length_angstrom": 2.616, "formation_energy_ev_per_atom": -0.041, "bulk_modulus_gpa": 149.428, "shear_modulus_gpa": 34.647, "failures": [], "structure_from_the_learned_potential": {"cubic_cell_side_angstrom": 10.775, "positions_angstrom": {"Cu": [[3.03, 5.529, 1.805], [1.026, 4.658, 9.21], [6.49, 0.758, 5.042], [6.462, 3.112, 2.583], [8.869, 4.24, 6.12], [9.257, 1.612, 8.727], [4.292, 4.198, 3.544], [8.59, 5.99, 7.978], [3.139, 5.072, 5.578], [4.475, 8.158, 2.231], [9.176, 6.684, 5.558], [5.623, 10.45, 9.801], [5.988, 0.291, 7.4], [0.051, 6.838, 7.553], [0.002, 7.345, 3.768], [5.399, 10.216, 1.414], [10.62, 10.615, 7.403], [10.646, 5.925, 1.675], [4.21, 3.523, 1.07], [1.981, 9.941, 6.165], [6.716, 4.521, 7.003], [5.793, 1.735, 0.592], [1.666, 7.103, 5.54], [2.366, 6.035, 7.722], [6.818, 1.628, 9.178], [8.703, 8.477, 7.243], [2.992, 10.08, 2.123], [3.398, 5.001, 9.821], [0.821, 2.305, 8.341], [10.098, 0.068, 10.453], [2.866, 8.989, 4.172], [2.135, 0.692, 4.109], [10.03, 2.097, 6.457], [3.32, 2.691, 5.237], [6.47, 7.484, 4.313], [0.656, 9.637, 3.192], [1.528, 5.345, 3.662], [4.071, 7.485, 8.852], [2.913, 3.458, 7.726], [7.019, 8.527, 2.172], [4.133, 1.31, 8.702], [8.101, 10.307, 8.853], [10.674, 8.745, 5.827], [8.384, 4.505, 2.133], [4.572, 5.25, 7.562], [5.41, 5.527, 5.215], [9.966, 4.884, 3.981], [1.649, 1.501, 6.35], [8.205, 8.06, 9.651], [6.046, 3.13, 4.931], [9.448, 4.444, 10.755], [6.598, 9.257, 6.008], [1.914, 7.656, 2.252], [3.702, 9.113, 10.673], [2.576, 2.649, 10.057], [4.108, 0.274, 5.779], [10.503, 3.352, 2.136], [7.557, 2.269, 6.866], [5.367, 9.663, 3.901], [8.541, 6.823, 3.065], [7.524, 5.011, 4.35], [5.086, 2.611, 6.986], [1.454, 4.228, 0.733], [9.811, 3.944, 8.297], [8.455, 0.103, 6.45], [5.149, 3.401, 9.376], [8.064, 6.405, 0.655], [7.684, 3.775, 9.068], [2.293, 3.161, 2.833], [6.804, 6.909, 6.673], [10.516, 8.821, 9.123], [10.038, 6.492, 9.87], [6.222, 8.648, 8.309], [3.616, 0.778, 0.321]], "Ni": [[1.904, 8.367, 7.881], [1.261, 9.479, 0.568], [0.039, 2.52, 10.49], [6.656, 4.095, 0.405], [0.545, 2.643, 4.342], [9.557, 0.235, 2.307], [10.528, 0.35, 4.875], [3.68, 6.683, 3.888], [3.966, 9.752, 8.005], [6.086, 8.241, 0.012], [7.766, 10.207, 0.533], [4.305, 6.759, 0.342], [7.113, 0.573, 2.644]], "Zr": [[6.241, 6.038, 9.482], [9.726, 8.544, 1.164], [4.202, 7.882, 6.191], [1.851, 10.678, 9.129], [8.426, 2.021, 0.696], [8.563, 9.493, 4.157], [8.701, 2.226, 4.079], [5.88, 5.853, 2.206], [1.092, 1.141, 1.532], [4.523, 1.414, 3.097], [1.77, 7.166, 10.28], [0.744, 4.381, 6.235]]}}, "structure_relaxed_by_dft": {"cubic_cell_side_angstrom": 10.832, "positions_angstrom": {"Cu": [[3.068, 5.587, 1.835], [1.015, 4.707, 9.263], [6.505, 0.743, 5.047], [6.489, 3.119, 2.597], [8.956, 4.246, 6.148], [9.326, 1.62, 8.781], [4.314, 4.223, 3.573], [8.629, 6.018, 8.051], [3.182, 5.128, 5.599], [4.447, 8.161, 2.174], [9.234, 6.708, 5.608], [5.639, 10.493, 9.842], [6.016, 0.308, 7.435], [0.051, 6.838, 7.614], [10.806, 7.475, 3.791], [5.439, 10.269, 1.423], [10.667, 10.669, 7.458], [10.712, 5.98, 1.699], [4.217, 3.573, 1.074], [1.986, 9.973, 6.209], [6.79, 4.555, 7.008], [5.817, 1.763, 0.584], [1.654, 7.142, 5.591], [2.398, 6.059, 7.756], [6.844, 1.64, 9.225], [8.732, 8.533, 7.305], [3.03, 10.142, 2.13], [3.4, 5.006, 9.828], [0.854, 2.323, 8.366], [10.154, 0.062, 10.527], [2.83, 9.048, 4.187], [2.138, 0.697, 4.116], [10.102, 2.097, 6.507], [3.374, 2.709, 5.295], [6.584, 7.526, 4.378], [0.638, 9.766, 3.155], [1.536, 5.467, 3.676], [4.106, 7.533, 8.889], [2.959, 3.488, 7.76], [7.04, 8.539, 2.186], [4.114, 1.325, 8.699], [8.13, 10.384, 8.94], [10.71, 8.767, 5.915], [8.431, 4.501, 2.153], [4.63, 5.287, 7.589], [5.46, 5.57, 5.239], [10.042, 4.892, 4.008], [1.69, 1.476, 6.389], [8.236, 8.111, 9.713], [6.076, 3.127, 4.953], [9.51, 4.462, 10.827], [6.607, 9.322, 6.028], [1.886, 7.698, 2.242], [3.718, 9.127, 10.751], [2.566, 2.64, 10.087], [4.129, 0.267, 5.807], [10.573, 3.371, 2.142], [7.611, 2.286, 6.901], [5.35, 9.667, 3.889], [8.603, 6.84, 3.094], [7.581, 5.022, 4.4], [5.156, 2.656, 7.056], [1.484, 4.262, 0.733], [9.877, 3.956, 8.325], [8.485, 0.106, 6.497], [5.188, 3.431, 9.455], [8.12, 6.432, 0.671], [7.737, 3.773, 9.12], [2.27, 3.233, 2.918], [6.818, 6.954, 6.755], [10.553, 8.867, 9.18], [10.084, 6.546, 9.962], [6.262, 8.707, 8.349], [3.657, 0.787, 0.291]], "Ni": [[1.907, 8.405, 7.937], [1.266, 9.527, 0.609], [0.031, 2.549, 10.517], [6.707, 4.118, 0.421], [0.502, 2.572, 4.363], [9.619, 0.314, 2.305], [10.596, 0.288, 4.972], [3.698, 6.752, 3.914], [3.997, 9.806, 8.006], [6.098, 8.264, 0.021], [7.769, 10.253, 0.559], [4.372, 6.7, 0.307], [7.139, 0.595, 2.647]], "Zr": [[6.282, 6.039, 9.556], [9.757, 8.606, 1.179], [4.22, 7.923, 6.191], [1.861, 10.684, 9.2], [8.469, 2.017, 0.705], [8.615, 9.63, 4.147], [8.757, 2.249, 4.098], [5.932, 5.904, 2.236], [1.169, 1.21, 1.488], [4.514, 1.425, 3.091], [1.771, 7.199, 10.311], [0.787, 4.397, 6.223]]}}, "run_times": ["tight r²SCAN relaxation in our DFT code, 6 runs (99 to 101 atoms): 27 to 47 s each on 16 vCPUs (AMD EPYC, Intel Xeon).", "r²SCAN relaxations in our DFT code at a strain of each sign, 31 runs (99 to 101 atoms): 43 to 338 s each on 16 vCPUs (AMD EPYC, Intel Xeon)."]}